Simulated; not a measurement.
{"material": "amorphous SiO₂/largely crystalline HfO₂ with an oxide layer of Gd", "family": "dipole layers between amorphous silica and largely crystalline hafnia", "design": {"dopant": "Gd", "codopant": null, "share": 50}, "added_cations_1e14_per_cm2": {"Gd": 7.26}, "method": "Learned potentials made this structure. NEP89 quenched the two films, and PET-MAD relaxed them, and then, with every mass set to 25 u, melted the middle of the stack at 5000 K, held it at 3200 K for 4.5 ps, cooled it to 1400 K in 9 ps and then to 100 K, and relaxed it. r²SCAN in VASP at 420 eV (PAW, Γ point, dipole correction) then relaxed it for up to 12 steps, towards 0.12 eV/Å. Atoms tagged 0 stayed where the potentials put them, and those tagged 2 moved as one body. A threshold shift is the vacuum step of a blank, which is the same stack with a layer of HfO₂, less this stack's. The learned potential is poor for open 4f shells, so it melted Y in place of Gd, and only the DFT relaxation tells the two apart. There Gd is trivalent, with its 4f electrons held in the core, so their levels are left out of the gap. Our DFT code has no PAW file of Eu, Gd or Yb with 4f in the core, so VASP calculated these cells. The undoped ones are our DFT code's.", "check_against_measurements": "This method missed its check: for six elements, differences between mean shifts were 0.32 V off, where 0.25 was allowed and predicting no change gives 0.44. That supports a large change's direction, and not its size. The other quantities are unchecked. Measured with Gd alone, in other stacks: about −0.35 V from a cap of unknown dose, though +0.11 V without the gate's silicon overlayer (Caraveo-Frescas et al., Applied Physics Letters, 2012).", "limits": "There is no silicon channel, gate metal or fixed charge, and the layer was put at the interface by hand. The potentials have no explicit long-range electrostatics. PET-MAD's energies favour large dipoles more than r²SCAN's do, so it probably exaggerates differences between layers. The slab's free faces can set its gap. The melt's height is fixed by an assumed volume for each oxide, which the added thickness mostly repeats.", "note": "This is one small glass. Its step scatters from glass to glass by 0.6 to 1.2 V, depending on the layer, so only the mean of many is a prediction. A state's shares are of its weight inside VASP's PAW spheres, and another division would give other shares.", "zero_of_the_shifts": "The blank only adds HfO₂ to HfO₂, which should shift nothing, yet its vacuum step lies 0.26 ± 0.05 V from that of the stack with no layer, for an unknown cause. So the zero of these shifts is unsure by about that much, and those from the blank were mostly more negative than the measured ones.", "threshold_shift_of_all_cells_V": {"mean": -0.396, "standard_error": 0.07, "cells": 127, "mean_from_the_stack_with_no_layer": -0.132}, "r2SCAN": {"vacuum_step_hafnia_less_silica_eV": -1.09, "slab_gap_eV": 3.748, "highest_filled_state_shares": {"O": 0.9, "Si": 0.0, "Hf": 0.07, "Gd": 0.03}, "lowest_empty_state_shares": {"O": 0.52, "Si": 0.47, "Hf": 0.0, "Gd": 0.0}, "threshold_shift_V": -0.186, "largest_force_left_eV_per_angstrom": 0.072, "dopants": {"Gd": {"effective_coordination_number": 5.68, "oxygen_bond_angstrom": 2.296, "share_of_its_oxygens_on_Si": 0.39, "share_of_its_oxygens_on_Hf": 0.64}}, "Si_O_Si_bridges": 42, "oxygens_on_one_Si": 12, "O_O_bonds": 0}, "structure_from_the_learned_potentials": {"cell_angstrom": [10.5, 10.5, 29.0], "elements": "O O O O O O Si O Si Si Si O O O O O Si Si Si O O O O O O Si Si Si O O O Si O O O O Si O O O O Si O O O O Si Si O O Si Si O O Si O O O O O Si Si Si Si O O O Si O O O Si O O Hf O O Hf Hf Hf O O O Hf O O O O Hf O O O Hf O O Hf O O O O Hf O Hf O O Hf O O O O O O Hf Hf Hf O Hf Hf O O O Hf Hf O Hf O O O Hf O Hf O O O O O O O O Hf Hf O O Hf Gd O Gd O O O O O Gd Gd Gd O O Gd Gd O O O Gd O", "tags": "01000110010010111010110110011101111010000110111101110000110000011010101022221112112112212212212122211122122221112211111112221112121121212122221111111111111111111111", "positions_angstrom": [[2.609, 7.785, 8.085], [9.493, 5.81, 11.369], [5.663, 5.964, 8.302], [4.306, 8.141, 6.136], [8.296, 1.01, 5.973], [5.399, 7.412, 12.206], [8.099, 10.11, 16.899], [8.242, 5.737, 7.297], [5.286, 4.387, 8.236], [10.018, 1.764, 12.029], [10.488, 8.053, 6.25], [6.395, 3.799, 7.226], [5.388, 3.628, 9.668], [2.153, 3.563, 5.516], [3.483, 1.706, 8.157], [1.142, 9.667, 9.366], [2.904, 4.489, 10.846], [8.825, 5.439, 5.81], [1.258, 8.106, 8.952], [3.838, 4.085, 7.574], [5.006, 1.113, 10.178], [1.685, 5.068, 11.838], [0.274, 1.742, 5.806], [9.441, 3.197, 11.449], [6.698, 6.721, 14.45], [6.728, 1.001, 6.303], [0.624, 3.317, 6.051], [4.136, 6.457, 12.225], [7.719, 6.901, 9.614], [6.316, 9.33, 13.758], [6.477, 1.127, 7.931], [4.896, 0.795, 8.569], [3.587, 3.144, 11.498], [8.523, 10.487, 15.401], [0.368, 3.609, 15.155], [6.797, 8.0, 7.321], [2.066, 2.829, 8.484], [1.538, 8.068, 5.733], [9.853, 0.628, 8.001], [2.889, 5.972, 6.061], [6.051, 10.086, 5.88], [1.349, 6.766, 11.861], [10.007, 0.706, 10.776], [4.785, 4.361, 5.157], [6.045, 2.519, 12.201], [1.257, 1.773, 9.351], [5.084, 2.586, 10.919], [0.259, 0.521, 9.352], [9.567, 6.902, 5.512], [2.29, 4.093, 9.451], [6.57, 7.84, 13.28], [8.023, 6.554, 11.148], [9.976, 4.324, 5.481], [4.895, 9.647, 8.201], [7.15, 6.618, 8.114], [6.222, 2.207, 5.32], [0.37, 7.195, 13.061], [1.127, 7.241, 10.321], [7.487, 4.775, 5.047], [0.604, 3.731, 7.605], [3.409, 4.463, 6.04], [5.507, 8.925, 6.883], [6.265, 3.812, 5.606], [8.819, 4.506, 12.119], [3.935, 5.726, 10.747], [0.049, 7.833, 7.902], [8.93, 1.229, 13.097], [2.859, 7.511, 6.501], [7.85, 7.752, 12.2], [9.984, 9.557, 5.902], [6.797, 0.558, 17.294], [9.77, 0.587, 6.394], [8.855, 3.613, 21.938], [1.862, 8.864, 21.945], [7.106, 10.277, 22.424], [3.606, 1.218, 23.953], [2.125, 5.806, 14.84], [5.2, 8.061, 20.055], [0.527, 0.717, 18.662], [5.357, 2.365, 23.526], [6.131, 2.379, 14.986], [5.226, 5.205, 18.057], [3.611, 8.909, 23.904], [3.214, 8.836, 16.804], [8.72, 2.573, 16.297], [1.858, 6.142, 22.136], [7.108, 6.468, 23.948], [9.254, 4.79, 17.959], [7.107, 5.027, 22.422], [1.858, 3.614, 21.941], [5.04, 8.786, 18.2], [5.36, 3.611, 21.94], [3.607, 10.277, 22.427], [0.17, 4.928, 20.217], [8.857, 8.862, 21.942], [5.224, 0.247, 18.758], [0.109, 6.468, 23.95], [5.356, 0.89, 22.138], [7.108, 1.219, 23.948], [7.14, 4.834, 20.381], [9.204, 4.504, 15.782], [2.282, 1.818, 19.094], [8.856, 2.365, 23.524], [3.609, 3.66, 23.898], [10.324, 2.408, 19.592], [1.86, 7.613, 23.528], [1.858, 0.892, 22.137], [0.107, 1.22, 23.951], [3.609, 6.466, 23.949], [6.732, 10.032, 20.086], [10.071, 6.376, 16.17], [3.891, 10.026, 20.242], [0.107, 10.279, 22.426], [3.608, 5.027, 22.422], [0.39, 6.004, 18.141], [1.901, 7.11, 17.267], [5.476, 3.977, 19.559], [1.758, 3.548, 19.859], [4.949, 2.332, 18.322], [1.901, 9.594, 18.287], [7.842, 8.548, 17.229], [5.358, 7.614, 23.524], [1.858, 2.365, 23.526], [0.107, 8.91, 23.902], [6.81, 2.658, 16.84], [3.595, 4.384, 20.278], [6.903, 7.289, 19.448], [8.857, 0.889, 22.136], [1.798, 8.495, 19.902], [5.356, 8.862, 21.939], [0.97, 7.304, 14.97], [3.369, 7.278, 19.954], [5.358, 6.139, 22.134], [0.242, 10.02, 20.323], [7.105, 8.91, 23.898], [1.97, 8.972, 15.27], [7.108, 3.661, 23.9], [0.074, 7.512, 19.4], [0.104, 3.661, 23.897], [0.107, 5.029, 22.423], [8.858, 7.614, 23.527], [8.858, 6.141, 22.136], [7.3, 2.898, 18.852], [8.845, 3.812, 19.723], [6.916, 0.825, 13.686], [7.283, 5.116, 11.708], [6.423, 6.896, 16.952], [2.79, 7.354, 12.381], [0.84, 2.001, 12.951], [1.012, 1.179, 16.737], [7.095, 4.652, 16.098], [1.792, 4.504, 18.062], [2.17, 3.854, 13.869], [8.562, 8.726, 19.568], [3.368, 5.467, 16.7], [4.046, 0.186, 16.948], [8.631, 4.407, 13.731], [10.218, 1.44, 15.029], [6.238, 4.442, 13.909], [3.461, 3.539, 15.568], [4.285, 5.218, 13.267], [9.237, 10.425, 18.054], [3.004, 2.027, 17.003], [4.418, 7.308, 16.205]]}, "structure_after_r2SCAN": {"cell_angstrom": [10.5, 10.5, 29.0], "elements": "O O O O O O Si O Si Si Si O O O O O Si Si Si O O O O O O Si Si Si O O O Si O O O O Si O O O O Si O O O O Si Si O O Si Si O O Si O O O O O Si Si Si Si O O O Si O O O Si O O Hf O O Hf Hf Hf O O O Hf O O O O Hf O O O Hf O O Hf O O O O Hf O Hf O O Hf O O O O O O Hf Hf Hf O Hf Hf O O O Hf Hf O Hf O O O Hf O Hf O O O O O O O O Hf Hf O O Hf Gd O Gd O O O O O Gd Gd Gd O O Gd Gd O O O Gd O", "tags": "01000110010010111010110110011101111010000110111101110000110000011010101022221112112112212212212122211122122221112211111112221112121121212122221111111111111111111111", "positions_angstrom": [[2.609, 7.785, 8.085], [9.514, 5.785, 11.307], [5.663, 5.964, 8.302], [4.306, 8.141, 6.136], [8.296, 1.01, 5.973], [5.45, 7.381, 12.113], [8.178, 10.031, 16.737], [8.242, 5.737, 7.297], [5.286, 4.387, 8.236], [9.97, 1.746, 11.903], [10.488, 8.053, 6.25], [6.395, 3.799, 7.226], [5.39, 3.614, 9.65], [2.153, 3.563, 5.516], [3.484, 1.703, 8.109], [1.192, 9.678, 9.313], [2.898, 4.52, 10.777], [8.825, 5.439, 5.81], [1.263, 8.112, 8.941], [3.838, 4.085, 7.574], [4.968, 1.108, 10.157], [1.687, 5.101, 11.762], [0.274, 1.742, 5.806], [9.396, 3.159, 11.278], [6.745, 6.596, 14.35], [6.728, 1.001, 6.303], [0.624, 3.317, 6.051], [4.16, 6.464, 12.118], [7.742, 6.937, 9.588], [6.28, 9.209, 13.789], [6.477, 1.127, 7.931], [4.883, 0.793, 8.551], [3.557, 3.154, 11.434], [8.572, 10.388, 15.226], [0.423, 3.545, 15.053], [6.797, 8.0, 7.321], [2.063, 2.821, 8.46], [1.538, 8.068, 5.733], [9.853, 0.628, 8.001], [2.889, 5.972, 6.061], [6.051, 10.086, 5.88], [1.365, 6.792, 11.826], [9.977, 0.644, 10.702], [4.785, 4.361, 5.157], [6.012, 2.511, 12.163], [1.272, 1.764, 9.338], [5.05, 2.58, 10.886], [0.283, 0.507, 9.319], [9.567, 6.902, 5.512], [2.276, 4.098, 9.402], [6.594, 7.759, 13.232], [8.052, 6.545, 11.109], [9.976, 4.324, 5.481], [4.895, 9.647, 8.201], [7.15, 6.618, 8.114], [6.222, 2.207, 5.32], [0.391, 7.208, 13.026], [1.105, 7.261, 10.296], [7.487, 4.775, 5.047], [0.604, 3.731, 7.605], [3.409, 4.463, 6.04], [5.507, 8.925, 6.883], [6.265, 3.812, 5.606], [8.811, 4.461, 11.997], [3.939, 5.74, 10.639], [0.049, 7.833, 7.902], [8.887, 1.226, 12.972], [2.859, 7.511, 6.501], [7.888, 7.735, 12.173], [9.984, 9.557, 5.902], [6.884, 0.468, 17.159], [9.77, 0.587, 6.394], [8.908, 3.503, 21.733], [1.915, 8.754, 21.74], [7.158, 10.167, 22.218], [3.658, 1.108, 23.747], [2.126, 5.756, 14.689], [5.252, 7.967, 19.856], [0.632, 0.638, 18.472], [5.41, 2.255, 23.321], [6.115, 2.247, 14.944], [5.306, 5.052, 17.898], [3.664, 8.799, 23.698], [3.283, 8.771, 16.631], [8.769, 2.479, 16.136], [1.912, 6.032, 21.93], [7.161, 6.358, 23.743], [9.31, 4.668, 17.804], [7.16, 4.917, 22.217], [1.911, 3.504, 21.736], [5.132, 8.702, 18.01], [5.413, 3.501, 21.734], [3.66, 10.167, 22.222], [0.22, 4.824, 20.037], [8.91, 8.752, 21.737], [5.311, 0.14, 18.573], [0.162, 6.358, 23.745], [5.409, 0.78, 21.933], [7.161, 1.109, 23.743], [7.203, 4.718, 20.193], [9.245, 4.41, 15.638], [2.362, 1.744, 18.909], [8.909, 2.255, 23.318], [3.662, 3.55, 23.692], [10.404, 2.317, 19.395], [1.912, 7.503, 23.323], [1.911, 0.782, 21.932], [0.16, 1.11, 23.745], [3.662, 6.356, 23.743], [6.776, 9.928, 19.914], [10.077, 6.278, 16.049], [3.931, 9.895, 20.051], [0.16, 10.169, 22.221], [3.661, 4.917, 22.217], [0.428, 5.896, 17.983], [1.892, 7.048, 17.054], [5.538, 3.856, 19.417], [1.811, 3.456, 19.671], [5.03, 2.214, 18.188], [1.977, 9.516, 18.096], [7.938, 8.471, 17.067], [5.411, 7.504, 23.319], [1.91, 2.255, 23.321], [0.16, 8.8, 23.696], [6.886, 2.588, 16.731], [3.648, 4.293, 20.096], [6.947, 7.191, 19.265], [8.91, 0.779, 21.93], [1.877, 8.426, 19.711], [5.409, 8.752, 21.734], [1.005, 7.256, 14.93], [3.425, 7.187, 19.682], [5.411, 6.029, 21.928], [0.32, 9.934, 20.125], [7.158, 8.8, 23.693], [2.043, 8.922, 15.118], [7.16, 3.551, 23.695], [0.177, 7.411, 19.227], [0.158, 3.551, 23.692], [0.16, 4.919, 22.218], [8.911, 7.504, 23.322], [8.911, 6.031, 21.931], [7.37, 2.762, 18.727], [8.912, 3.688, 19.553], [6.898, 0.718, 13.609], [7.288, 5.102, 11.607], [6.502, 6.804, 16.786], [2.828, 7.376, 12.279], [0.814, 1.989, 12.783], [1.122, 1.102, 16.568], [7.157, 4.533, 15.976], [1.834, 4.423, 17.894], [2.195, 3.794, 13.707], [8.656, 8.631, 19.382], [3.42, 5.396, 16.547], [4.141, 0.089, 16.761], [8.659, 4.32, 13.606], [10.28, 1.343, 14.877], [6.192, 4.318, 13.83], [3.61, 3.513, 15.338], [4.285, 5.216, 13.142], [9.347, 10.356, 17.855], [3.128, 1.962, 16.799], [4.466, 7.241, 16.046]]}, "run_times": ["melt and quench of 2 cells with the learned potential PET-MAD, 64 runs (164 atoms): 2,354 to 4,982 s each on 4 vCPUs (AMD EPYC, Intel Xeon).", "r²SCAN relaxation in VASP, 128 runs (164 atoms): 1,077 to 14,718 s each on 16 vCPUs (AMD EPYC, Intel Xeon).", "HSE06 single point in VASP, 4 runs (164 atoms): 1,086 to 1,858 s each on 16 vCPUs (AMD EPYC)."]}